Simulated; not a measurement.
{"formula": "PdPt2Zn8", "space_group": "Immm", "property": "relaxed structure and formation energy", "method": {"name": "r²SCAN", "program": "our DFT code", "known_error": "On alloys and other crystals with few anions or none in our tests, it missed measured formation enthalpies by 0.05 eV per atom and volumes by 1.5% on average. Its competing phases and elements may have used any of our builds. Put on one zero, their energies agreed within 0.13 meV per atom in nine of ten, but about one magnetic run in fifty ended in another state."}, "notes": ["A learned potential took the relaxation's first steps, and DFT finished it. No distortion of lower symmetry was looked for, except any that an order of spins or orbitals brings, so the crystal may be unstable against one.", "The values with spin–orbit coupling rest on a further run, with no atom moved. All the others leave it out. In our tests on six compounds, our DFT code and VASP differed by 0.01 eV per atom on average in the coupling's effect on the formation energy.", "The hull is built from a list of measured and predicted phases of these elements, in the same method. Most of those were relaxed by a learned potential and then loosely by DFT, which in a few left the potential's cell as it was.", "In our tests the cohesive energies of 22 transition metals missed by 0.4 eV per atom on average, and a compound carries its elements' errors in proportion.", "The states at the Fermi level are averaged over about 0.1 eV.", "A label such as Zn1 counts that element's sites, in the structure's order.", "The formation energy is relative to fcc Pd (ferromagnetic in r²SCAN, unlike the real metal; the moments lower that metal by about 10 meV per Pd atom), fcc Pt and hcp Zn.", "Our list of phases has no other structure of this formula, so none was compared."], "structure": {"cell": {"a": 4.11, "b": 6.862, "c": 11.356}, "sites": [["Pd", "2a", 0, 0, 0], ["Pt", "4i", 0, 0, 0.2966], ["Zn", "4h", 0, 0.1936, 0.5], ["Zn", "4j", 0.5, 0, 0.1475], ["Zn", "8l", 0, 0.2901, 0.1472]], "relaxed_in": "r²SCAN", "before_relaxation": {"source": "a calculated one from the Alexandria database", "space_group": "Immm", "cell": {"a": 4.184, "b": 6.958, "c": 11.409}, "sites": [["Pd", "2a", 0, 0, 0], ["Pt", "4i", 0, 0, 0.2956], ["Zn", "4h", 0, 0.1927, 0.5], ["Zn", "4j", 0.5, 0, 0.1473], ["Zn", "8l", 0, 0.2917, 0.1474]]}}, "values": {"formation_energy_eV_per_atom": -0.416, "energy_above_hull_meV_per_atom": 27, "cohesive_energy_eV_per_atom": 2.89, "band_gap_eV": 0.0, "states_at_fermi_level_per_eV_per_atom": 0.26, "unenhanced_sommerfeld_coefficient_mJ_per_K2_per_mol_of_atoms": 0.62, "density_g_per_cm3": 10.57, "volume_Å3_per_atom": 14.56, "magnetic_order": "none", "formation_energy_with_spin_orbit_eV_per_atom": -0.403, "band_gap_with_spin_orbit_eV": 0.0, "states_at_fermi_level_with_spin_orbit_per_eV_per_atom": 0.26, "dimensions_of_bonding": 3, "is_polar": false, "nearest_neighbours_Å": {"Pt–Zn": 2.59, "Pd–Zn": 2.6, "Zn–Zn": 2.65}, "neighbours": {"Pd": "12 Zn (4 at 2.60, 4 at 2.65 and 4 at 2.94 Å)", "Pt": "10 Zn (4 at 2.59, 2 at 2.62 and 4 at 2.66 Å)", "Zn1": "7 Zn (4 at 2.65, 1 at 2.66 and 2 at 2.69 Å), 2 Pt at 2.66 Å and 2 Pd at 2.94 Å", "Zn2": "2 Pd at 2.65 Å, 2 Pt at 2.66 Å and 8 Zn (2 at 2.69, 2 at 2.74 and 4 at 2.86 Å) [distorted cuboctahedron]", "Zn3": "3 Pt (2 at 2.59 and 1 at 2.62 Å), 1 Pd at 2.60 Å and 8 Zn at 2.65 to 3.16 Å"}, "shortest_distances_of_other_pairs_Å": {"Pd–Pt": 3.37}, "lowest_mixture_of_other_formulas": [{"formula": "PtZn3", "space_group": "I4/mmm", "share_of_atoms": 0.727, "formation_energy_eV_per_atom": -0.441, "structure_is_from": "the Materials Project"}, {"formula": "PdZn3", "space_group": "I4/mmm", "share_of_atoms": 0.182, "formation_energy_eV_per_atom": -0.376, "structure_is_from": "the Materials Project"}, {"formula": "PdZn", "space_group": "P4/mmm", "share_of_atoms": 0.091, "formation_energy_eV_per_atom": -0.596, "structure_is_from": "the Materials Project"}], "energy_above_that_mixture_meV_per_atom": 27}, "notes_on_the_results": {"notes": ["The relaxed crystal is itself among the listed phases, one from Alexandria.", "No lower state came from starting with parallel spins."]}, "run_times": {"relaxation_and_ground_state": ["The learned potential PET-MAD, first guess at the structure, which DFT may not use (11 atoms): 12 s on 4 vCPUs (Intel Xeon).", "Our DFT code, r²SCAN single point, 5 runs (11 atoms): from 9 s (72 k-points, spin-polarised) to 26 s (540 k-points) on 4 vCPUs, summing to 73 s.", "Our DFT code, r²SCAN relaxation, 2 runs (11 atoms, 6 steps): 25 s (288 k-points) and 39 s (540 k-points) on 4 vCPUs (Intel Xeon 6975P-C).", "Our DFT code, r²SCAN single point with band energies (11 atoms, 300 k-points, bands at 233 k-points): 26 s on 4 vCPUs (Intel Xeon 6975P-C).", "Our DFT code, r²SCAN single point with density of states (11 atoms, 135 k-points, 1,080-point k-mesh for the density of states): 26 s on 4 vCPUs (Intel Xeon 6975P-C).", "Our DFT code, r²SCAN+SOC single point with density of states (11 atoms, 135 k-points, 1,080-point k-mesh for the density of states): 4 s on one H100 GPU.", "Together these used 13 vCPU-minutes and 4 s of an H100."]}}